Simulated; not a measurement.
{"formula": "RbLiSiAs2", "space_group": "C2/m", "property": "band gap", "method": {"name": "HSE06, without phonons or spin–orbit coupling, but for the values that name the coupling", "program": "dft", "known_error": "In our tests on 27 semiconductors to which it gave under 1 eV, HSE06 missed the measured gap by 0.2 eV on average."}, "notes": ["Coordinates of k are in the reciprocal axes of the conventional cell."], "values": {"band_gap_eV": 0.6, "gap_type": "indirect", "valence_top_at": "zone-boundary point k = (1, 0, −0.5)", "conduction_bottom_at": "Γ", "least_direct_gap_eV": 0.76, "least_direct_gap_at": "zone-boundary point k = (1, 0, 0)", "band_gap_with_spin_orbit_eV": 0.6}, "structure": {"cell": {"a": 13.378, "b": 3.913, "c": 10.514, "beta": 119.43}, "sites": [["Rb", "4i", 0.1745, 0, 0.1352], ["Li", "4i", 0.346, 0, 0.5733], ["Si", "4i", 0.0241, 0, 0.6619], ["As", "4i", 0.1494, 0, 0.5658], ["As", "4i", 0.4591, 0, 0.1892]], "relaxed_in": "r²SCAN+rVV10", "starting_structure": "a calculated one from the Alexandria database"}, "ground_state": {"method": "r²SCAN+rVV10", "program": "dft", "energy_above_hull_meV_per_atom": 16, "band_gap_eV": 0.23, "magnetic_order": "none"}, "notes_on_the_results": {"notes": ["Spin–orbit coupling doesn't change the gap in r²SCAN on this structure, and so is taken not to change HSE06's."]}, "run_times": {"this_property": ["HSE06 single point with band energies, 4 runs (10 atoms, 81 k-points): from 10 s (bands at 4 k-points) to 27 s (bands at 6 k-points) on 16 vCPUs, summing to 73 s.", "r²SCAN single point, 2 runs (10 atoms): 8 s (48 k-points) and 16 s (180 k-points) on 4 vCPUs (Intel Xeon).", "r²SCAN single point with band energies (10 atoms, 108 k-points, bands at 158 k-points): 6 s on 16 vCPUs (AMD EPYC).", "r²SCAN single point with band energies, 3 runs (10 atoms, 108 k-points): from 10 s (bands at 6 k-points) to 13 s (bands at 28 k-points) on 4 vCPUs (Intel Xeon), summing to 35 s.", "r²SCAN+SOC single point with band energies (10 atoms, 81 k-points, with a search for the band edges over many further k-points): 15 s on 16 vCPUs (Intel Xeon).", "Together these used 29 vCPU-minutes.", "Of these, the runs added for a study of the band edges with spin–orbit coupling (methods run: r²SCAN, r²SCAN+SOC) used 9.5 vCPU-minutes.", "A calculation may also rest on runs that weren't added for it."]}}